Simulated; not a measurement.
{"formula": "Ba2Pd4InSb3", "space_group": "P-4m2", "property": "Mössbauer parameters", "of": {"nucleus": "121Sb"}, "method": {"name": "r²SCAN", "program": "dft", "known_error": "In our tests its isomer shifts missed 16 measured ones by 0.5 mm/s on average, and its quadrupole couplings missed 83 measured ones of various elements, three of them Sb's, by 10% in the median."}, "notes": ["The parameters are for atoms at rest. Velocities are for the γ ray of 37.13 keV. The coupling is eQVzz, for the ground level's tabulated quadrupole moment Q of −543 mb (Stone, IAEA, INDC(NDS)-0833, 2021). A site's number counts its element's sites in the structure's order.", "The isomer shift is against InSb, from the density at the nucleus by a straight line that is fitted to the measured shifts of 16 sites. In our tests that line put InSb itself at +0.47 mm/s, and not at zero. How well it ranks similar crystals hasn't been tested.", "Spin–orbit coupling is left out, which can move the gradients at and beside In and Sb. In our tests it moved some heavy elements' by next to nothing, and Bi's in Bi₂Se₃ by over half."], "values": {"sites": {"Sb1": {"isomer_shift_mm_per_s": 0.42, "quadrupole_coupling_mm_per_s": 7.37, "Vzz_1e21_V_per_m2": -16.8, "asymmetry": 0, "Vzz_axis": "along c"}, "Sb2": {"isomer_shift_mm_per_s": 0.99, "quadrupole_coupling_mm_per_s": -2.14, "Vzz_1e21_V_per_m2": 4.87, "asymmetry": 0.74, "Vzz_axis": "along c (towards a neighbouring Pd)"}}, "mean_isomer_shift_mm_per_s": 0.8}, "structure": {"cell": {"a": 4.739, "c": 10.871}, "sites": [["Ba", "2g", 0, 0.5, 0.2432], ["Pd", "1a", 0, 0, 0], ["Pd", "1b", 0.5, 0.5, 0], ["Pd", "2g", 0, 0.5, 0.6274], ["In", "1c", 0.5, 0.5, 0.5], ["Sb", "1d", 0, 0, 0.5], ["Sb", "2g", 0, 0.5, 0.8775]], "relaxed_in": "r²SCAN", "starting_structure": "a calculated one from the Alexandria database"}, "ground_state": {"method": "r²SCAN", "program": "dft", "energy_above_hull_meV_per_atom": 11, "magnetic_order": "none"}, "notes_on_the_results": {"notes": ["By Löwdin's projections, Sb1's valence shell holds 1.54 s and 3.40 p electrons, of which the p orbital along the axis of Vzz holds 1.25 electrons, and the two across it 1.07 each on average; Sb2's valence shell holds 1.54 s and 3.51 p electrons, of which the p orbital along the axis of Vzz holds 1.14 electrons, and the two across it 1.18 each on average. These counts move charge from anions to cations, so they compare only between sites with like neighbours, and to about 0.03 electron. In our tests an imbalance of under 0.2 electron followed the gradient poorly. In a few test crystals an s electron was worth about −19 mm/s of shift, and a p electron +1."]}, "run_times": {"this_property": ["r²SCAN single point with electric field gradients, 2 runs (10 atoms): 19 s (768 k-points) and 37 s (1,620 k-points) on 16 vCPUs (AMD EPYC).", "r²SCAN single point (10 atoms, 384 k-points): 55 s on 4 vCPUs (AMD EPYC).", "Together these used 19 vCPU-minutes."]}}